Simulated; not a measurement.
{"formula": "Sr10Bi4O3", "space_group": "I4/mmm", "property": "relaxed structure and formation energy", "method": {"name": "r²SCAN+rVV10", "program": "our DFT code", "known_error": "On compounds with a large volume per atom in our tests, it missed measured formation enthalpies by 0.06 eV per atom and volumes by 1.7% on average. Its competing phases and elements may have used one too. Put on one zero, their energies agreed within 0.13 meV per atom in nine of ten, but about one magnetic run in fifty ended in another state."}, "notes": ["A learned potential took the relaxation's first steps, and DFT finished it. No distortion of lower symmetry was looked for, except any that an order of spins or orbitals brings, so the crystal may be unstable against one.", "The values with spin–orbit coupling rest on a further run, with no atom moved. All the others leave it out. In our tests on six compounds, our DFT code and VASP differed by 0.01 eV per atom on average in the coupling's effect on the formation energy.", "The hull is built from a list of measured and predicted phases of these elements, in the same method. Most of those were relaxed by a learned potential and then loosely by DFT, which in a few left the potential's cell as it was.", "Without spin–orbit coupling, which lowers free atoms of Tl, Pb, Bi and Po, the cohesive energy is too high.", "The states at the Fermi level are averaged over about 0.1 eV.", "A label such as Sr1 counts that element's sites, in the structure's order.", "The formation energy is relative to fcc Sr (ferromagnetic in r²SCAN+rVV10, unlike the real metal; the moments lower it by about 8 meV per atom), rhombohedral Bi and O₂ molecules.", "Our list of phases has no other structure of this formula, so none was compared."], "values": {"formation_energy_eV_per_atom": -1.712, "energy_above_hull_meV_per_atom": 78, "cohesive_energy_eV_per_atom": 3.96, "band_gap_eV": 0.0, "states_at_fermi_level_per_eV_per_atom": 0.37, "unenhanced_sommerfeld_coefficient_mJ_per_K2_per_mol_of_atoms": 0.87, "density_g_per_cm3": 5.94, "volume_Å3_per_atom": 28.96, "magnetic_order": "none", "formation_energy_with_spin_orbit_eV_per_atom": -1.693, "band_gap_with_spin_orbit_eV": 0.0, "states_at_fermi_level_with_spin_orbit_per_eV_per_atom": 0.38, "dimensions_of_bonding": 3, "is_polar": false, "nearest_neighbours_Å": {"Sr–O": 2.49, "Sr–Bi": 3.38}, "neighbours": {"Sr1": "2 O at 2.53 Å (180° apart), 8 Sr (4 at 3.58 and 4 at 3.64 Å) and 4 Bi at 3.63 Å", "Sr2": "2 O at 2.49 and 2.61 Å (180° apart) and 4 Bi at 3.58 Å", "Sr3": "1 O at 3.11 Å and 5 Bi (1 at 3.38 and 4 at 3.63 Å)", "Sr4": "2 O at 2.53 Å (174° apart), 4 Bi (2 at 3.48 and 2 at 3.66 Å) and 6 Sr (4 at 3.58 and 2 at 3.65 Å)", "Bi1": "9 Sr (1 at 3.38, 4 at 3.48 and 4 at 3.63 Å)", "Bi2": "12 Sr (4 at 3.58, 4 at 3.63 and 4 at 3.66 Å) [cuboctahedron]", "O1": "6 Sr (4 at 2.53 and 2 at 2.61 Å) [OSr₆ octahedron]", "O2": "6 Sr (1 at 2.49, 4 at 2.53 and 1 at 3.11 Å) [OSr₆ octahedron, uneven bonds]"}, "lowest_mixture_of_other_formulas": [{"formula": "Sr4Bi2O", "space_group": "I4mm", "share_of_atoms": 0.824, "formation_energy_eV_per_atom": -1.739, "structure_is_from": "the Materials Project"}, {"formula": "SrO", "space_group": "Fm-3m", "share_of_atoms": 0.118, "formation_energy_eV_per_atom": -3.043, "structure_is_from": "the Materials Project"}, {"formula": "Sr", "share_of_atoms": 0.059}], "energy_above_that_mixture_meV_per_atom": 78}, "structure": {"cell": {"a": 5.062, "c": 38.423}, "sites": [["Sr", "4c", 0, 0.5, 0], ["Sr", "4e", 0, 0, 0.068], ["Sr", "4e", 0, 0, 0.2138], ["Sr", "8g", 0, 0.5, 0.1363], ["Bi", "4e", 0, 0, 0.3017], ["Bi", "4e", 0, 0, 0.4325], ["O", "2a", 0, 0, 0], ["O", "4e", 0, 0, 0.1329]], "relaxed_in": "r²SCAN+rVV10", "before_relaxation": {"source": "a calculated one from the Alexandria database", "space_group": "I4/mmm", "cell": {"a": 5.088, "c": 40.167}, "sites": [["Sr", "4c", 0, 0.5, 0], ["Sr", "4e", 0, 0, 0.0682], ["Sr", "4e", 0, 0, 0.2166], ["Sr", "8g", 0, 0.5, 0.1366], ["Bi", "4e", 0, 0, 0.302], ["Bi", "4e", 0, 0, 0.4328], ["O", "2a", 0, 0, 0], ["O", "4e", 0, 0, 0.1295]]}}, "notes_on_the_results": {"notes": ["No moments survive from a start with parallel spins."]}, "run_times": {"relaxation_and_ground_state": ["The learned potential PET-MAD, first guess at the structure, which DFT may not use (17 atoms): 15 s on 4 vCPUs (AMD EPYC).", "Our DFT code, r²SCAN+rVV10 single point, 2 runs (17 atoms): 25 s (81 k-points, light settings) and 44 s (25 k-points, spin-polarised) on 4 vCPUs (AMD EPYC).", "Our DFT code, r²SCAN+rVV10 single point, 2 runs (17 atoms): 11 s (200 k-points) and 17 s (81 k-points, spin-polarised, light settings) on 16 vCPUs (AMD EPYC).", "Our DFT code, r²SCAN+rVV10 relaxation (17 atoms, 81 k-points, 7 steps): 16 s on 16 vCPUs (AMD EPYC).", "Our DFT code, r²SCAN+rVV10 single point with band energies (17 atoms, 121 k-points, bands at 74 k-points): 20 s on 16 vCPUs (AMD EPYC).", "Our DFT code, r²SCAN+rVV10 single point with density of states (17 atoms, 49 k-points, 392-point k-mesh for the density of states): 14 s on 16 vCPUs (AMD EPYC).", "Our DFT code, r²SCAN+rVV10+SOC single point with density of states (17 atoms, 49 k-points, 392-point k-mesh for the density of states): 50 s on 16 vCPUs (AMD EPYC).", "Together these used 40 vCPU-minutes."]}}